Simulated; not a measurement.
{"film": "amorphous In–Ga–Zn oxide (In:Ga:Zn = 3:1:1)", "defect": "one added H", "method": "Plane-wave PAW DFT in VASP 6.6.1, with the potentials In_d, Ga_d_GW, Zn, O and H, at 450 eV, in a periodic amorphous cell of about 72 metal atoms, made self-consistent at the one k-point (¼, ¼, ¼). Each run begins with a rough one in PBEsol, which in a charged cell gives a BRMIX warning, as it starts from neutral atoms. Every run is a single point at a structure that r²SCAN relaxed in our DFT code, in a cell that a learned potential had quenched. A defect's structure is a minimum from a search about one site. It needn't be the lowest there, nor its charge the stable one. The cell has one defect for about 100 O, and a uniform background cancels any charge. Its O are matched to the perfect film's by the least movement, which also names any vacant site, and a distance from the defect is from the nearest of that site and its H. r²SCAN and LAK are meta-GGAs, and HSE06 is a screened hybrid. A quadrupole coupling, as NMR sees it, is C_Q = eQV_zz/h, where V_zz is the largest principal value in size of the electric field gradient at the nucleus, with the atoms at rest and no spin. η is that tensor's asymmetry, from 0 to 1, and near 1 the sign of C_Q means little. Q is 2.85783 for ²H, −25.58 for ¹⁷O, 772 for ¹¹⁵In, 107 for ⁷¹Ga and 122 for ⁶⁷Zn, in mb (Pyykkö, Mol. Phys. 116, 1328, 2018), the last good to 8%. The cores are frozen, so their polarisation is left out. The atoms described are any H, any hydroxyl's O, the nearest metal to any H on metal and, where electrons are trapped, the nearby metal or pair of metals whose spheres gain most s electrons in r²SCAN. Beside an H, those must also match the metals that hold the electrons in our DFT code. If that leaves no O or no metal, the most changed one is added, which is that within 4 Å whose 1s level the defect moves most, up or down. In, Ga and Zn count as bonded to O within 2.65, 2.35 and 2.5 Å, and to H within 2.45, 2.2 and 2.25, and H to O within 1.3.", "film's_making": "The film is modelled by 8 cubic, periodic and stoichiometric cells of 168 atoms, with no surface and no hydrogen of their own. A learned potential cooled each from a melt, at 10 K/ps from 1,900 to 700 K, at no pressure. r²SCAN relaxed the cells to zero pressure, though a cube keeps a shear stress of about 1 GPa, and aged them: it put a vacancy (neutral, and +2) or a proton at each O, or a hydride beside each metal atom, relaxed, undid that and relaxed again, and kept any form that was over 0.04 eV lower with no O–O or metal–metal bond. A wider search can still find lower ones. A sputtered or ALD film isn't made so, and its structure may differ.", "known_errors": "Against PySCF's r²SCAN with all electrons in 11 small molecules, the gradients at In, Ga and Zn were on average 10 to 12% too small with the usual potentials, and 2 to 4% with semicore ones, which free the next s and p shells. With either they were about 4% too small at O, and 3% too large at H. In four cells of amorphous InGaZnO₄, semicore potentials raised In's by 10%, Ga's by 9% and Zn's by 4%. No value here is corrected for that. In five defects' cells with the usual potentials, a cutoff of 600 eV or four k-points moved an element's in r²SCAN by under 1% on average. No larger cell was tried, and no second code has repeated a film.", "lab_check": "Against seven measured couplings of Zn, Ga and O in crystalline oxides and hydroxides, r²SCAN's median miss was 20%, which misses our bar of 15%, LAK's 20% and HSE06's 18%. r²SCAN's were 20 to 26% too small at three Ga, 43% at the one Zn, and up to 17% too large at three O. With semicore potentials, which we tried afterwards, its median miss was 18%. We found none at In or H, or in a film.", "series": "Quadrupole couplings: added H atoms in amorphous In–Ga–Zn oxide (In:Ga:Zn = 3:1:1)", "cell": {"name": "cell 1, site 127", "atoms_with_no_defect": "In42 Ga14 Zn14 O98", "side_Å": 13.01, "film's_density_g/cm³": 6.27}, "charge": "−1", "hydrogen_is": "a hydroxyl", "atoms_within_4_Å_of_the_defect_or_described_below,_by_their_numbers_in_this_cell,_xyz_in_Å": "H 168: 0.00 0.00 0.00; O 115: 0.31 -0.45 0.80; O 102: 1.20 1.56 -0.40; Zn 60: -0.42 -2.24 0.57; O 120: -0.42 -1.94 -1.40; Zn 69: -0.91 0.03 2.35; In 15: 2.41 0.14 0.81; O 151: -1.22 1.97 -1.64; In 39: -0.47 2.78 0.32; Ga 51: 1.34 -1.77 -1.96; O 133: -1.92 -1.53 1.74; O 143: -0.66 1.94 2.29; In 37: 0.78 1.71 -2.46; O 127: 2.91 -0.86 -1.15; Ga 48: -2.47 0.62 -2.03; O 114: 0.81 -0.31 -3.19; O 118: -3.45 -0.26 -0.71; O 134: 1.98 -3.03 -0.41; Ga 53: -3.40 -1.63 0.57; O 92: 2.47 1.19 2.69; Ga 50: 2.53 3.05 -0.34; In 13: 2.22 -1.84 2.90", "about_this_form": ["A wider search in r²SCAN has since found a lower form at this site and charge.", "Its H is bonded as at charge +1, and metals nearby trap the two further electrons. Except in Ga-rich films with no In, such forms nearly always lie over their site's form at +1 in HSE06, even with the Fermi level at the conduction edge.", "The film doesn't go back once this defect is undone, so its changes include a lasting rearrangement."], "nuclei": [{"nucleus": "²H of atom 168", "is": "a hydroxyl's H", "neighbours_(and_how_many_O_each_metal_has)": "nearest O at 0.969 and 2.01 Å; its O has Zn at 1.95 Å (4 O), Zn at 2.03 Å (4 O), In at 2.18 Å (5 O)", "C_Q_MHz": {"r²SCAN": 0.289, "LAK": 0.289, "HSE06": 0.291}, "η": {"r²SCAN": 0.02, "LAK": 0.02, "HSE06": 0.02}}, {"nucleus": "¹⁷O of atom 115", "is": "a hydroxyl's O", "neighbours_(and_how_many_O_each_metal_has)": "Zn at 1.95 Å (4 O), Zn at 2.03 Å (4 O), In at 2.18 Å (5 O); H at 0.969 Å", "from_the_defect_Å": 0.97, "in_the_perfect_film": "Zn at 1.95 Å (4 O), Zn at 2.03 Å (4 O), In at 2.09 Å (5 O), In at 2.13 Å (6 O)", "moved_from_there_Å": 1.26, "in_the_perfect_film_in_r²SCAN": {"C_Q_MHz": 3.03, "η": 0.93}, "C_Q_MHz": {"r²SCAN": -6.22, "LAK": -6.58, "HSE06": -6.21}, "η": {"r²SCAN": 0.17, "LAK": 0.13, "HSE06": 0.19}}, {"nucleus": "¹¹⁵In of atom 13", "is": "a metal with a share of the trapped electrons", "neighbours": "O at 2.06, 2.24 and 2.25 Å; nearest metal In at 2.89 Å", "from_the_defect_Å": 4.09, "in_the_perfect_film": "O at 2.03, 2.09, 2.15, 2.25 and 2.31 Å; nearest metal In at 3.06 Å", "moved_from_there_Å": 0.29, "s_electrons_gained_in_r²SCAN": 0.23, "in_the_perfect_film_in_r²SCAN": {"C_Q_MHz": -234, "η": 0.53}, "C_Q_MHz": {"r²SCAN": -448, "LAK": -463, "HSE06": -476}, "η": {"r²SCAN": 0.46, "LAK": 0.44, "HSE06": 0.44}}, {"nucleus": "¹¹⁵In of atom 15", "is": "a metal with a share of the trapped electrons", "neighbours": "O at 2.15, 2.18, 2.21, 2.22 and 2.25 Å; nearest metal In at 2.89 Å", "from_the_defect_Å": 2.55, "in_the_perfect_film": "O at 2.13, 2.14, 2.16, 2.16, 2.18 and 2.39 Å; nearest metal Ga at 3.05 Å", "moved_from_there_Å": 0.17, "s_electrons_gained_in_r²SCAN": 0.05, "in_the_perfect_film_in_r²SCAN": {"C_Q_MHz": 158, "η": 0.72}, "C_Q_MHz": {"r²SCAN": 132, "LAK": 132, "HSE06": 142}, "η": {"r²SCAN": 0.76, "LAK": 0.81, "HSE06": 0.73}}], "other_atoms_within_4_Å": {"columns": "the atom (and its neighbours), its distance from the defect in Å, C_Q in MHz in the perfect film in r²SCAN, the same here in r²SCAN, LAK and HSE06, and η here in r²SCAN", "rows": ["O 102 (In3Ga) 2.01 1.90 1.50 1.41 1.57 0.88", "Zn 60 (4 O) 2.35 -14.6 33.8 34.2 34.1 0.56", "O 120 (InGaZn) 2.43 3.30 -3.71 -3.56 -3.86 0.67", "Zn 69 (4 O) 2.52 -15.4 29.0 29.5 29.4 0.47", "O 151 (In3Ga) 2.84 -2.18 -2.45 -2.32 -2.52 0.71", "In 39 (6 O) 2.84 160 127 126 134 0.72", "Ga 51 (5 O) 2.96 -15.0 -15.9 -16.0 -16.6 0.08", "O 133 (InGaZn2) 3.01 -3.46 -2.89 -2.75 -3.02 0.87", "O 143 (InGaZn2) 3.08 1.49 -1.68 -1.58 -1.82 0.62", "In 37 (6 O) 3.09 171 -185 -184 -194 0.82", "O 127 (In2Ga2) 3.24 -2.25 -1.63 -1.64 -1.64 0.83", "Ga 48 (4 O) 3.25 19.0 17.6 17.6 18.2 0.68", "O 114 (In2GaZn) 3.31 2.36 2.56 2.36 2.72 0.65", "O 118 (InGa2) 3.53 6.03 6.01 5.56 6.27 0.61", "O 134 (InGa2) 3.65 3.74 4.02 3.74 4.23 0.46", "Ga 53 (4 O) 3.81 -8.8 -9.9 -9.9 -10.3 0.51", "O 92 (InZn3) 3.84 2.83 3.26 3.08 3.36 0.80", "Ga 50 (5 O) 3.97 11.7 -17.5 -17.5 -18.1 0.50"]}, "run_times": ["r²SCAN ground state, with core levels and field gradients, in VASP, 2 runs (168 to 169 atoms): 529 to 651 s each on 16 vCPUs (AMD EPYC, Intel Xeon).", "LAK ground state, with core levels and field gradients, in VASP (169 atoms): 1,114 s on 16 vCPUs (AMD EPYC).", "HSE06 ground state, with core levels and field gradients, in VASP (169 atoms): 2,376 s on 16 vCPUs (AMD EPYC)."]}